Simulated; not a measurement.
{"formula": "NiRh2F12", "space_group": "P-1", "property": "refractive index and optical absorption", "method": {"name": "r²SCAN+U+rVV10 by independent particles, moved to HSE06's gap, without excitons, local fields, phonons or spin–orbit coupling", "program": "dft", "known_error": "We have no test on magnets, and in our tests on 54 other crystals with direct gaps over 1.2 eV, it missed the refractive index measured below the gap by 3% on average."}, "notes": ["HSE06 can hold up moments and open a false gap in a compound that is really a metal, as many with one d electron or a mixed valence are.", "The onsets share the error of HSE06's gap. In our tests on 44 magnetic insulators of 3d metals, HSE06 missed the measured gap, mostly an edge of absorption, by 0.7 eV on average, and was usually too wide.", "The remaining notes are on the crystal's structure and ground state.", "r²SCAN+U+rVV10 can choose the wrong magnetic order, or give one to a crystal that really has none."], "caution": "Some of these results are doubtful; see the notes after them.", "values": {"refractive_index_at_long_wavelengths": 2.06, "electronic_permittivity": 4.26, "refractive_index_at_589_nm": 2.09, "refractive_index_at_589_nm_by_polarisation": {"at 31° from b": 1.98, "at 28° from c": 2.64, "at 41° from a": 2.05}, "birefringence_at_long_wavelengths": 0.085, "birefringence_at_589_nm": 0.656, "abbe_number": null, "onset_of_direct_absorption_at_1_per_μm_eV": 1.99, "onset_above_band_gap_eV": 0.0, "onset_of_direct_absorption_at_10_per_μm_eV": 2.01, "direct_absorption_at_589_nm_per_μm": 53, "efficiency_of_an_ideal_solar_cell_0.5_μm_thick_by_direct_absorption_percent": 15.6}, "structure": {"cell": {"a": 4.853, "b": 5.304, "c": 8.313, "alpha": 74.29, "beta": 89.48, "gamma": 62.58}, "sites": [["Ni", "1a", 0, 0, 0], ["Rh", "2i", 0.2548, 0.5031, 0.7428], ["F", "2i", 0.0198, 0.2596, 0.1259], ["F", "2i", 0.0341, 0.2587, 0.4409], ["F", "2i", 0.0637, 0.2455, 0.7931], ["F", "2i", 0.4518, 0.7343, 0.7026], ["F", "2i", 0.4648, 0.7445, 0.0526], ["F", "2i", 0.4678, 0.7435, 0.3664]], "relaxed_in": "r²SCAN+U+rVV10 (U = 2.4 eV on Ni)", "starting_structure": "a guess, made by putting other elements into another crystal's structure, and relaxing or resizing it with learned potentials"}, "ground_state": {"method": "r²SCAN+U+rVV10", "program": "dft", "energy_above_hull_meV_per_atom": 0, "magnetic_order": "antiferromagnetic"}, "notes_on_the_results": {"notes": ["Every transition is moved up by 1.59 eV, which makes the least direct gap 1.99 eV, as in HSE06. That is also its band gap.", "The transition across r²SCAN+U+rVV10's least direct gap is forbidden or nearly so: its Kane energy 2|p|²/m is under 0.01 eV. No transition at that point up to 3.0 eV higher has a mean Kane energy of 1 eV. But absorption is strong just above that gap, so the transition across the least direct gap doesn't describe the edge.", "The polarisations' onsets lie close together: their spread, from where one reaches 1 per μm to where all do, is 0.02 eV.", "Up to 9 eV, the mean ε₂, smoothed, has 6 peaks, of which the lowest in energy and the most prominent are 5.2 at 2.1 eV, 3.0 at 3.2 eV, 3.3 at 4.8 eV and 2.5 at 6.3 eV.", "Light of 589 nm lies above the direct gap, so the index there is the real part of a complex one, which we haven't tested and which can change fast with the wavelength. The mean index doesn't rise from 656 nm to 486, where it is 2.63 and 1.99, so it has no Abbe number.", "Sunlight (AM1.5G) offers 14.9 mA/cm² above the band gap of 1.98 eV, of which a film 500 nm thick on a mirror, with no reflection at its front, absorbs 10.1. With only the radiative loss of a perfect absorber with that gap, a film's efficiency would be 15.6%. That is as uncertain as the absorption near the edge.", "The shift exceeds the gap that it corrects, so the strength of the absorption near the edge is uncertain. Where that absorption is strong, the index is uncertain too, even at long wavelengths. In a magnet one shift for all transitions is crude, and those within an ion's own shell, which colour many such crystals, are missing. Local fields would lower the index and the absorption most for light polarised perpendicular to its layers. In our tests on four layered semiconductors, that index less the one within the layers was 0.2 to 0.6 too high, so a large birefringence may be half the real one, and a small one many times too small or of the wrong sign.", "The remaining notes are on the crystal's structure and ground state.", "The crystal has moments on Rh, which has no U, and in our tests on such compounds the gap in r²SCAN+U+rVV10 was typically a third of HSE06's.", "The ground state leaves out spin–orbit coupling, which is strong on Rh, and can change or remove the moments, and with them the order and any gap."]}, "run_times": {"this_property": ["HSE06 single point with band energies (30 atoms, 24 k-points, bands at 5 k-points, spin-polarised): 1.9 min on 16 vCPUs (AMD EPYC).", "r²SCAN+U+rVV10 single point with independent-particle optics, 2 runs (30 atoms, 128 k-points, spin-polarised): 2.7 min (1 k-point for the optics, 65 empty bands) and 54 min (112 empty bands) on 16 vCPUs (AMD EPYC).", "Together these used 16 vCPU-hours."]}}